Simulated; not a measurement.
{"formula": "Ru2NbIn", "space_group": "P4/mmm", "property": "relaxed structure and formation energy", "method": {"name": "r²SCAN", "program": "dft", "known_error": "On alloys and other crystals with few anions or none in our tests, it missed measured formation enthalpies by 0.05 eV per atom and volumes by 1.5% on average. Its competing phases and elements may have used any of our builds. Put on one zero, their energies agreed within 0.13 meV per atom in nine of ten, but about one magnetic run in fifty ended in another state."}, "notes": ["A learned potential took the relaxation's first steps, and DFT finished it. No distortion of lower symmetry was looked for, except any that an order of spins or orbitals brings, so the crystal may be unstable against one.", "The hull is built from a list of measured and predicted phases of these elements, in the same method. Most of those were relaxed by a learned potential and then loosely by DFT, which in a few left the potential's cell as it was.", "In our tests the cohesive energies of 22 transition metals missed by 0.4 eV per atom on average, and a compound carries its elements' errors in proportion.", "The states at the Fermi level are averaged over about 0.1 eV.", "The formation energy is relative to hcp Ru, bcc Nb and tetragonal In."], "values": {"formation_energy_eV_per_atom": -0.329, "energy_above_hull_meV_per_atom": 38, "cohesive_energy_eV_per_atom": 5.69, "band_gap_eV": 0.0, "states_at_fermi_level_per_eV_per_atom": 0.35, "unenhanced_sommerfeld_coefficient_mJ_per_K2_per_mol_of_atoms": 0.82, "density_g_per_cm3": 10.54, "volume_Å3_per_atom": 16.14, "magnetic_order": "none", "dimensions_of_bonding": 3, "is_polar": false, "nearest_neighbours_Å": {"Ru–Nb": 2.7, "Ru–In": 2.82}, "neighbours": {"Ru": "4 Nb at 2.70 Å, 4 In at 2.82 Å and 5 Ru (1 at 2.96 and 4 at 3.19 Å)", "Nb": "8 Ru at 2.70 Å, 2 In at 3.17 Å and 4 Nb at 3.19 Å", "In": "8 Ru at 2.82 Å, 2 Nb at 3.17 Å and 4 In at 3.19 Å"}, "lowest_mixture_of_other_formulas": [{"formula": "Nb3Ru5", "space_group": "Pbam", "share_of_atoms": 0.667, "formation_energy_eV_per_atom": -0.292, "structure_is_from": "our own calculations"}, {"formula": "RuIn3", "space_group": "P4_2/mnm", "share_of_atoms": 0.333, "formation_energy_eV_per_atom": -0.243, "structure_is_from": "the Materials Project"}], "energy_above_that_mixture_meV_per_atom": -54}, "structure": {"cell": {"a": 3.192, "c": 6.336}, "sites": [["Ru", "2g", 0, 0, 0.2335], ["Nb", "1c", 0.5, 0.5, 0], ["In", "1d", 0.5, 0.5, 0.5]], "relaxed_in": "r²SCAN", "before_relaxation": {"source": "a calculated one from the Open Quantum Materials Database", "space_group": "P4/mmm", "cell": {"a": 3.223, "c": 6.383}, "sites": [["Ru", "2g", 0, 0, 0.2339], ["Nb", "1c", 0.5, 0.5, 0], ["In", "1d", 0.5, 0.5, 0.5]]}}, "notes_on_the_results": {"notes": ["The crystal lies 38 meV per atom above another structure of this formula, one from the Materials Project in space group Fm-3m. That structure has a formation energy of −0.368 eV per atom and 15.9 Å³ per atom, and is listed with 4 atoms in its primitive cell. On its own mesh of k-points, that structure's gap is zero in r²SCAN.", "No lower state came from starting with parallel spins."]}, "run_times": {"relaxation_and_ground_state": ["The learned potential PET-MAD, first guess at the structure, which DFT may not use (4 atoms): 13 s on 4 vCPUs (AMD EPYC).", "r²SCAN single point, 4 runs (4 atoms): from 5 s (486 k-points, light settings) to 10 s (486 k-points, spin-polarised, light settings) on 4 vCPUs, summing to 31 s.", "r²SCAN relaxation (4 atoms, 512 k-points, 6 steps): 13 s on 4 vCPUs (Intel Xeon).", "r²SCAN relaxation (4 atoms, 3,150 k-points, 5 steps): 12 s on 16 vCPUs (Intel Xeon).", "r²SCAN single point with band energies (4 atoms, 648 k-points, bands at 306 k-points): 10 s on 4 vCPUs (Intel Xeon).", "Together these used 7.7 vCPU-minutes."]}}